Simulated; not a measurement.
{"formula": "CoNbTe2", "space_group": "P3m1", "property": "spin–orbit splittings at the band edges", "method": {"name": "r²SCAN with spin–orbit coupling", "program": "dft", "known_error": "In our tests on 11 semiconductors with no atom heavier than tellurium, r²SCAN's split-off energies were typically 5% under the measured ones (in Carrier and Wei, arXiv:cond-mat/0403409), while its gaps are usually too narrow, and its spin splittings have had only one test against measurement (Sakano et al., arXiv:1205.3005)."}, "notes": ["The bands, and so the gap, were made self-consistent with spin–orbit coupling, with no atom moved.", "Coordinates of k are in the reciprocal axes of the conventional cell.", "The remaining notes are on the crystal's structure and ground state.", "Without spin–orbit coupling, a narrow gap in r²SCAN+rVV10 of a compound of Sb, Te, Hg or Tl can be too wide as well as too narrow."], "structure": {"cell": {"a": 3.987, "c": 6.887}, "sites": [["Co", "1a", 0, 0, 0], ["Nb", "1b", "1/3", "2/3", 0.1216], ["Te", "1a", 0, 0, 0.3644], ["Te", "1c", "2/3", "1/3", 0.8307]], "relaxed_in": "r²SCAN+rVV10", "starting_structure": "a guess, made by putting other elements into another crystal's structure, and relaxing or resizing it with learned potentials"}, "values": {"r²SCAN_gap_without_the_coupling_eV": 0.56, "r²SCAN_gap_with_the_coupling_eV": 0.48, "valence_top_at": "near k = (0.06, 0.04, 0)", "conduction_bottom_at": "near k = (0, 0.22, 0.38)", "valence_spin_splitting_meV": 89, "valence_spin_splitting_coefficient_α_eV_Å": "under 0.05", "conduction_spin_splitting_meV": 57}, "ground_state": {"method": "r²SCAN+rVV10", "program": "dft", "energy_above_hull_meV_per_atom": 0, "magnetic_order": "none"}, "notes_on_the_results": {"notes": ["Without the coupling, neither edge is a threefold level that lies clear of the other bands, so no split-off energy is given.", "Spins at the valence edge: the band's two branches lie 89 meV apart. The edge lies 0.154 Å⁻¹ from Γ, where time reversal makes them meet, and 37 meV higher than the band there. Near Γ they have no splitting that is linear in k, or one with a coefficient under 0.05 eV Å.", "Spins at the conduction edge: the band's two branches lie 57 meV apart. The edge is a valley away from the k-points at which time reversal makes them meet, so it has no linear coefficient. Of such points the band comes nearest to the edge at M, 114 meV higher, near which its branches part by 2αk, with α of 0.25 eV Å along [0 1 0] and next to nothing across it."]}, "run_times": {"this_property": ["r²SCAN single point, 2 runs (4 atoms): 6 s (144 k-points) and 8 s (450 k-points) on 4 vCPUs (Intel Xeon).", "r²SCAN single point with band energies, 2 runs (4 atoms, 288 k-points): 11 s (bands at 60 k-points) and 18 s (bands at 163 k-points) on 4 vCPUs (Intel Xeon).", "r²SCAN+SOC single point with band energies (4 atoms, 196 k-points, with a search for the band edges over many further k-points): 10 s on 16 vCPUs (AMD EPYC).", "Together these used 5.5 vCPU-minutes."]}}